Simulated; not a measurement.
{"formula": "FeUO4", "space_group": "Pca2_1", "property": "relaxed structure and formation energy", "method": {"name": "r²SCAN+U (U = 2.5 eV on Fe and 1 eV on uranium)", "program": "dft", "known_error": "On oxides and halides of Ce and uranium in our tests, it missed measured formation enthalpies by 0.04 eV per atom on average."}, "notes": ["A learned potential took the relaxation's first steps, and DFT finished it. No distortion of lower symmetry was looked for, except any that an order of spins or orbitals brings, so the crystal may be unstable against one.", "The values with spin–orbit coupling rest on a further run, with no atom moved and the spins started along c. All the others leave it out.", "The hull is built from a list of measured and predicted phases of these elements, in the same method. Most of those were relaxed by a learned potential and then loosely by DFT, which in a few left the potential's cell as it was.", "The energies of the metals with a U, and of O₂, F₂ and Cl₂, each have a shift that is fitted to measured formation enthalpies.", "A label such as O1 counts that element's sites, in the structure's order.", "The formation energy is relative to Fe's fitted energy, uranium's fitted energy and O₂'s fitted energy.", "A real form can lie above another if it is made at high pressure or temperature. DFT can also misrank two forms, as r²SCAN puts rutile above anatase, and hcp Co above bcc.", "Uranium has no stable isotope, so this crystal is radioactive.", "Its gap is called direct or indirect in the zone of the magnetic cell, which is twice as large as the crystal's primitive cell and folds its bands.", "The formation energy isn't corrected for spin–orbit coupling.", "In our tests on oxides, the gap in r²SCAN with a U missed measured ones by 0.5 eV on average, and was about as often too wide as too narrow.", "With spin–orbit coupling a gap in r²SCAN+U is usually too narrow, so it needn't be nearer the real one than the gap without.", "r²SCAN+U can choose the wrong magnetic order, or give one to a crystal that really has none.", "With a U, an order of the d orbitals can distort a crystal far more than it really does."], "caution": "Some of these results are doubtful; see the notes after them.", "structure": {"cell": {"a": 11.923, "b": 4.888, "c": 5.258}, "sites": [["Fe", "4a", 0.1922, 0.2486, 0], ["U", "4a", 0.0759, 0.75, 0.4927], ["O", "4a", 0.0509, 0.4681, 0.8379], ["O", "4a", 0.0578, 0.0291, 0.1477], ["O", "4a", 0.1843, 0.9921, 0.6598], ["O", "4a", 0.1902, 0.4926, 0.3416]], "relaxed_in": "r²SCAN+U (U = 2.5 eV on Fe and 1 eV on uranium)", "before_relaxation": {"source": "a measured one from the Crystallography Open Database", "space_group": "Pbcn", "cell": {"a": 4.888, "b": 11.937, "c": 5.11}, "sites": [["Fe", "4c", 0, 0.059, 0.25], ["U", "4c", 0, 0.335, 0.25], ["O", "8d", 0.217, 0.192, 0.083], ["O", "8d", 0.246, 0.051, 0.575]]}}, "values": {"formation_energy_eV_per_atom": -2.623, "energy_above_hull_meV_per_atom": 114, "band_gap_eV": 0.86, "gap_is_direct": true, "least_direct_gap_eV": 0.86, "density_g_per_cm3": 7.76, "volume_Å3_per_atom": 12.77, "magnetic_order": "antiferromagnetic", "kind_of_order_is_decided_in_this_method": true, "net_moment_μB_per_formula_unit": 0.0, "band_gap_with_spin_orbit_eV": 0.63, "dimensions_of_bonding": 3, "is_polar": true, "nearest_neighbours_Å": {"U–O": 1.96, "Fe–O": 2.02}, "neighbours": {"Fe": "6 O at 2.02 to 2.19 Å [FeO₆ octahedron, angles 79 to 95°]", "U": "6 O at 1.96 to 2.30 Å [UO₆ octahedron, uneven bonds, angles 82 to 97°]", "O1": "2 U at 2.02 and 2.30 Å and 1 Fe at 2.17 Å", "O2": "1 Fe at 2.08 Å and 2 U at 2.09 and 2.28 Å", "O3": "1 U at 1.96 Å and 2 Fe at 2.11 and 2.19 Å", "O4": "1 U at 2.02 Å and 2 Fe at 2.02 and 2.16 Å"}, "shortest_distances_of_other_pairs_Å": {"Fe–Fe": 2.97, "Fe–U": 3.2}, "lowest_mixture_of_other_formulas": [{"formula": "U2O5", "space_group": "C2/c", "share_of_atoms": 0.583, "formation_energy_eV_per_atom": -3.477, "structure_is_by_analogy": true}, {"formula": "Fe2O3", "space_group": "R-3c", "share_of_atoms": 0.417, "formation_energy_eV_per_atom": -1.703, "structure_is_from": "the Materials Project"}], "energy_above_that_mixture_meV_per_atom": 114}, "measured": ["Measured at an unlisted temperature, in space group Pbcn: a = 4.888 Å, b = 11.937 Å and c = 5.110 Å (Bulletin de la Societe Francaise de Mineralogie et de Cristallographie 90, 257, 1967; COD 1008066). The relaxed volume is 2.8% larger. The relaxed crystal is less symmetric than the measured one: its cell's shape differs by strains of up to 1.9%, and its atoms are displaced by up to 0.19 Å.", "The measured enthalpy of formation is −2.763 eV per atom, at room temperature, by oxide melt solution calorimetry, taken here to be of the form with space group Pbcn (Guo et al., Dalton Transactions, 2016).", "A measured enthalpy of formation is usually for about 298 K, and from the elements in their standard states. It includes zero-point motion and the heat that the compound and its elements take up from 0 K, which a calculated formation energy leaves out.", "Measured on FeUO4 (Pbcn): formation enthalpy -1600 kJ/mol (powder, oxide melt solution calorimetry).", "Measured on UFeO4 (Pbcn): volume 12.42 Å³/atom (diffraction)."], "notes_on_the_results": {"notes": ["The crystal's relaxation began in space group Pbcn with 24 atoms in the primitive cell, and didn't keep that symmetry.", "Through its 6 O, Fe shares edges with 2 Fe and 1 U, and corners with 6 U. Through its 6 O, U shares an edge with 1 Fe, and corners with 6 Fe and 4 U (U–O–U 134 to 137°).", "Another structure of this formula, a measured one (COD 1008066) in space group Pbcn, lies 111 meV per atom below the crystal. That structure has a formation energy of −2.735 eV per atom and 12.5 Å³ per atom, and is listed with 24 atoms in its primitive cell. On its own mesh of k-points, that structure's gap is 2.0 eV in r²SCAN+U (a full calculation may find another magnetic order, and a gap that differs by about 1 eV).", "Occupations of the d and f shells' natural orbitals, out of 1 for each spin, with U = 2.5 eV on Fe and 1 eV on uranium: Fe, majority 1.00 × 2, 0.99, 0.98 × 2 and minority 0.94, 0.14, 0.09, 0.04 × 2; U, majority 0.35, 0.32, 0.19, 0.17, 0.12, 0.11, 0.01 and minority 0.37, 0.29, 0.18, 0.16, 0.14, 0.10, 0.01.", "The electrons with a U may settle in several states, and this is the lowest that a search found in this cell. The orbitals with a U have less symmetry than the starting structure, and the atoms were free to follow.", "Its band edges weren't searched for again with spin–orbit coupling, so its gap with that may be too wide."]}, "run_times": {"relaxation_and_ground_state": ["r²SCAN+U single point, 8 runs: from 58 s (48 atoms, 8 k-points, spin-polarised, light settings) to 3.6 min (24 atoms, 32 k-points, spin-polarised) on 4 vCPUs (AMD EPYC), summing to 16 min.", "r²SCAN+U single point, 18 runs (spin-polarised): from 53 s (24 atoms, 64 k-points, light settings) to 5.0 min (48 atoms, 32 k-points, light settings) on 16 vCPUs (AMD EPYC), summing to 46 min.", "r²SCAN+U search for the lowest filling of the orbitals, 3 runs (spin-polarised, light settings): from 97 s (48 atoms, 4 k-points) to 9.3 min (24 atoms, 8 k-points) on 4 vCPUs (AMD EPYC), summing to 18 min.", "r²SCAN+U relaxation, 5 runs (24 atoms, spin-polarised): from 2.0 min (60 k-points, 2 steps) to 7.1 min (144 k-points, 4 steps) on 16 vCPUs (AMD EPYC), summing to 25 min.", "r²SCAN+U single point with band energies, 3 runs (48 atoms, spin-polarised): from 2.3 min (24 k-points, bands at 14 k-points) to 9.0 min (72 k-points, bands at 70 k-points) on 16 vCPUs (AMD EPYC), summing to 15 min.", "r²SCAN+U+SOC single point with band energies (48 atoms, 24 k-points, bands at 14 k-points): 13 min on 32 vCPUs (AMD EPYC).", "Together these used 32 vCPU-hours."]}}